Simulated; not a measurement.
{"property": "core-level binding energies and their shifts (XPS)", "surface": "fluorinated monoclinic HfO₂(-111), with 18.3 F per nm²", "species": "C4F6 (hexafluorobutadiene), adsorbed whole. 1 of its F is bonded to 1 Hf of the surface.", "structure_from": "r²SCAN+rVV10 in our DFT code relaxed it, after a search with a learned potential. It's the lowest structure found in which the adsorbate stays whole, and its reactions, which may lead lower, weren't searched for. In that functional it lies at -0.65 eV from the clean slab and the free adsorbate.", "series": ["Core levels after adsorption of the fluorocarbons on fluorinated monoclinic HfO₂(-111), with 18.3 F per nm², changing the carbon frame", "Core levels after adsorption of C4F6 on fluorinated crystalline oxides, changing the oxide", "Core levels after adsorption of C4F6 on monoclinic HfO₂(-111), changing how the surface is ended"], "slab": "The slab was cut from the bulk crystal, with 3 trilayers, of which the lowest is held. Some of the top layer's O were each exchanged for two F, at places that were sought with the learned potential PET-MAD and ranked in r²SCAN+rVV10. That layer is an oxyfluoride, with about a quarter of the F below the surface. Its back has the same ending, which is held too. Here its cell has 54 F, 36 Hf, 48 O and 4 C in all, on 1.31 nm², which makes 0.76 of the added species per nm². The clean face is metastable, as a rearranged form of a slab of 132 atoms lies about 2.0 eV lower in r²SCAN+rVV10.", "definition": "A binding energy is the energy that takes one electron out of that atom's core shell, with the other electrons relaxed and the nuclei held, as in the main line of an X-ray photoelectron spectrum (XPS). It counts from the clean face's vacuum level, with the substrate's own lines held where they are on the clean face, as spectra are aligned in practice. A measured spectrum counts from the sample's Fermi level, and so lies several eV lower, so it's the distances between the lines here, the substrate's included, that compare with one. A shift is this line less the other, so that a positive one is a higher binding energy. Its initial-state part is the change in the depth of the shell's Kohn–Sham level without a hole, and its final-state part is the rest, which is negative where the hole is better screened. Satellites, multiplets and vibrations are left out.", "method": "Plane-wave PAW DFT in VASP 6.6.1, in r²SCAN, HSE06 and PBEsol, all on that one structure, with a cutoff of 450 eV, real-space projectors, Gaussian smearing of 0.05 eV, the Γ point, and the Coulomb kernel cut off across the vacuum. The PAW files are F, Hf_sv_GW, O and C. Each energy is the difference of two self-consistent total energies, with and without the hole (ΔSCF). The hole is spherical and has no spin, and the rest of the core is frozen. The runs have no spin. The electron leaves the slab. Our own classical correction turns the thin slab, with a hole in every cell, into a thick solid with one hole. It treats the hole as a charge in a layered dielectric (after Komsa and Pasquarello, Phys. Rev. Lett. 110, 095505, 2013), whose permittivity is the slab's own answer to a field in r²SCAN. With a hole the bands' fillings are held, with few or no empty bands, so VASP's warnings of too few bands and of their order are expected. The energy is minimised until a step gains under 3 meV, or for at most 16 steps (twice, if those still gain over 30), in PBEsol from the ground state's orbitals, and then in each other functional from the last one's. That aims at the state which grows out of the ground state, though where the hole pulls an empty level down, electrons can drift into it. Charges are Bader's, from critic2, and count the hole's own. They're only a rough guide to a shift, since a hole makes its atom's basin swell, and the border between two atoms of one element moves easily. So a species' gain of Bader electrons overstates what the hole draws from the slab, most of all where its atom is bonded to the surface. A bond here is a distance within about 0.4 Å of the sum of two covalent radii.", "scale": "The calculation gives only differences, so each functional is made to match one measured line of each element, which no shift depends on: F 1s at 694.31 eV in HF gas (as given by Beach, 1985); C 1s at 290.84 eV in CH4 gas (as given by Wang and Chong, 2025); Hf 4f7/2 at 14.2 eV from the Fermi level in hafnium (as given by the X-Ray Data Booklet), with HSE06 made to match r²SCAN on HfCl4 gas instead; O 1s at 539.9 eV in H2O gas (as given by Ozaki et al., 2016). ", "known_errors": "Our lab check was on OH, water and small molecules on oxides, half of them on TiO₂. r²SCAN missed 14 measured shifts between two lines of one element in one sample by 0.30 eV on average, or 11% of their mean size (HSE06 by 0.31 eV and PBEsol by 0.29 eV), and by 1.1 at most, and had the right sign in 14 of the 14 of 0.2 eV or more. It missed 4 distances between lines of unlike elements by 0.34 eV on average, or 0.16% (HSE06 by 0.26 eV and PBEsol by 0.53 eV), and by 0.5 at most. That met our own marks. It had no case like this one, with such a species on this sort of substrate, so these values' errors may be larger. A transition metal's own line in a compound is less sure: r²SCAN missed 6 measured shifts of Ti, Cr, Fe and Co between gases by 0.45 eV on average, or 18% (HSE06 by 0.30 eV). The scale of Hf is set in a metallic crystal, and carries over to other materials less well. On such scales r²SCAN's binding energies of gases were off from measurements by -0.1 to +0.1 eV for Sn, -1.2 to -0.3 eV for Ti, -1.1 to -0.3 eV for Cr, +0.3 to +0.4 eV for Fe and +0.2 to +0.9 eV for Co (at most 0.3%), and no other element was tested. A distance between such a line and another element's has that error too, and shifts between like compounds should be surer. On the molecules by which we chose the PAW files, r²SCAN's shifts differed on average from those of all-electron PySCF, whose whole core relaxes, by 0.03 eV for F (3%; 8 molecules; 0.01 eV in the final-state part alone), 0.05 eV for C (1%; 10 molecules; 0.03 eV in the final-state part alone), 0.04 eV for Hf (2%; 3 molecules; 0.25 eV in the final-state part alone) and 0.03 eV for O (2%; 8 molecules; 0.05 eV in the final-state part alone). In tests on a few insulators and semiconductors, a line moved by 0.03 eV on average and 0.16 at most with the holes twice as far apart, at the same coverage (21 holes, in PBEsol); by 0.03 eV on average and 0.10 at most with a thicker slab (9 holes, in PBEsol); by 0.01 eV on average and 0.08 at most with a finer k-mesh (15 holes, in PBEsol); by 0.03 eV on average and 0.13 at most with a cutoff of 600 eV and exact projectors (9 holes, in r²SCAN). Between our thin slabs of one compound, the distance of the substrate's own lines from each other varies by up to about 0.4 eV (0.7 in SrTiO₃). No shift of a surface species from a free molecule was checked against measurements, and such a one also has the error of the face's vacuum level. The lines are for this coverage, and include the field of the species in the other cells. In three PBEsol tests outside metals, a quarter of the coverage moved a line by 0.14 to 0.37 eV, or 14 to 27% of the species' change to the vacuum level. A line also depends on its structure: bonds 0.02 Å shorter moved one molecule's Hf 4f by 0.22 eV.", "substrate": {"about": "Its own lines are of a hole on one atom near the clean slab's middle, which is only 5 Å under its outermost atoms, moved by their initial-state shifts to the mean of that element's atoms there.", "binding_energy_eV": {"Hf 4f7/2": {"r²SCAN": 23.8, "HSE06": 23.9, "PBEsol": 23.3}, "O 1s": {"r²SCAN": 537.84, "HSE06": 537.95, "PBEsol": 537.83}}, "standard_deviation_of_those_atoms'_levels_in_r²SCAN_eV": {"Hf": 0.08, "O": 0.21}, "electronic_permittivity_in_the_slab's_middle_in_r²SCAN": 4.4, "change_of_the_vacuum_level_from_the_clean_face's_in_r²SCAN_eV": -0.33}, "lines": [{"line": "F 1s", "atom": "F1", "which_is": "F in C4F6, bonded to C, and to Hf of the surface", "atoms_like_it_with_itself": 1, "bond_lengths_ang": {"C": [1.39], "surface Hf": [2.71]}, "height_over_the_clean_face's_outermost_heavy_atom_ang": 0.4, "binding_energy_eV": {"r²SCAN": 693.47, "HSE06": 693.55, "PBEsol": 693.35}, "shifts": [{"from": "free C4F6's F bonded to C (the one at 693.71 eV in r²SCAN, 1.35 Å from its heavy neighbour)", "eV": {"r²SCAN": -0.24, "HSE06": -0.22, "PBEsol": -0.35}, "initial-state_part_in_r²SCAN_eV": 1.19, "final-state_part_in_r²SCAN_eV": -1.43}], "in_r²SCAN": {"bader_charge_without_and_with_the_hole_e": [-0.67, 0.03], "species'_gain_of_bader_electrons_with_the_hole": 0.06, "correction_for_the_hole's_images_already_included_eV": 2.79}}, {"line": "C 1s", "atom": "C2", "which_is": "C in C4F6, bonded to 2 C and F", "atoms_like_it_with_itself": 2, "bond_lengths_ang": {"C": [1.33, 1.43], "F": [1.35]}, "height_over_the_clean_face's_outermost_heavy_atom_ang": 1.8, "binding_energy_eV": {"r²SCAN": 293.61, "HSE06": 293.76, "PBEsol": 293.5}, "shifts": [{"from": "free C4F6's C bonded to 2 C and F", "eV": {"r²SCAN": -0.56, "HSE06": -0.56, "PBEsol": -0.6}, "initial-state_part_in_r²SCAN_eV": 0.37, "final-state_part_in_r²SCAN_eV": -0.93}], "in_r²SCAN": {"bader_charge_without_and_with_the_hole_e": [0.9, -0.51], "species'_gain_of_bader_electrons_with_the_hole": 0.04, "range_of_the_like_atoms'_initial-state_shifts_from_this_one_eV": [0.0, 0.2], "correction_for_the_hole's_images_already_included_eV": 2.93}}, {"line": "F 1s", "atom": "F3", "which_is": "F in C4F6, bonded to C", "atoms_like_it_with_itself": 1, "bond_lengths_ang": {"C": [1.35]}, "height_over_the_clean_face's_outermost_heavy_atom_ang": 2.2, "binding_energy_eV": {"r²SCAN": 693.07, "HSE06": 693.13, "PBEsol": 693.02}, "shifts": [{"from": "free C4F6's F bonded to C (the one at 693.71 eV in r²SCAN, 1.35 Å from its heavy neighbour)", "eV": {"r²SCAN": -0.64, "HSE06": -0.64, "PBEsol": -0.68}, "initial-state_part_in_r²SCAN_eV": 0.26, "final-state_part_in_r²SCAN_eV": -0.9}], "in_r²SCAN": {"bader_charge_without_and_with_the_hole_e": [-0.64, 0.07], "species'_gain_of_bader_electrons_with_the_hole": 0.04, "correction_for_the_hole's_images_already_included_eV": 2.97}}, {"line": "F 1s", "atom": "F4", "which_is": "F in C4F6, bonded to C", "atoms_like_it_with_itself": 4, "bond_lengths_ang": {"C": [1.31]}, "height_over_the_clean_face's_outermost_heavy_atom_ang": 1.5, "binding_energy_eV": {"r²SCAN": 694.22, "HSE06": 694.26, "PBEsol": 694.14}, "shifts": [{"from": "free C4F6's F bonded to C (the mean of 4 such atoms, at 694.78 eV in r²SCAN)", "eV": {"r²SCAN": -0.55, "HSE06": -0.57, "PBEsol": -0.62}, "initial-state_part_in_r²SCAN_eV": 0.36, "final-state_part_in_r²SCAN_eV": -0.91}], "in_r²SCAN": {"bader_charge_without_and_with_the_hole_e": [-0.65, 0.07], "species'_gain_of_bader_electrons_with_the_hole": 0.04, "range_of_the_like_atoms'_initial-state_shifts_from_this_one_eV": [-0.04, 0.19], "correction_for_the_hole's_images_already_included_eV": 2.9}}, {"line": "C 1s", "atom": "C5", "which_is": "C in C4F6, bonded to 2 F and C", "atoms_like_it_with_itself": 2, "bond_lengths_ang": {"F": [1.3, 1.31], "C": [1.33]}, "height_over_the_clean_face's_outermost_heavy_atom_ang": 1.8, "binding_energy_eV": {"r²SCAN": 295.63, "HSE06": 295.81, "PBEsol": 295.46}, "shifts": [{"from": "free C4F6's C bonded to 2 F and C", "eV": {"r²SCAN": -0.46, "HSE06": -0.46, "PBEsol": -0.51}, "initial-state_part_in_r²SCAN_eV": 0.42, "final-state_part_in_r²SCAN_eV": -0.88}], "in_r²SCAN": {"bader_charge_without_and_with_the_hole_e": [1.09, 0.3], "species'_gain_of_bader_electrons_with_the_hole": 0.05, "range_of_the_like_atoms'_initial-state_shifts_from_this_one_eV": [0.0, 0.32], "correction_for_the_hole's_images_already_included_eV": 2.93}}, {"line": "Hf 4f7/2", "atom": "Hf6", "which_is": "surface Hf bonded to 3 O and 4 F, and to F of the species", "atoms_like_it_with_itself": 1, "bond_lengths_ang": {"O": [1.96, 2.0, 2.25], "F": [2.03, 2.05, 2.14, 2.36], "species F": [2.71]}, "height_over_the_clean_face's_outermost_heavy_atom_ang": -2.2, "doubt": "Its energy was slow to settle, probably as electrons drifted into a level that the hole pulls down. So every functional's value may include some or all of that transfer, and a measured line may be split, or lie higher. ", "binding_energy_eV": {"r²SCAN": 24.8, "HSE06": 25.0, "PBEsol": 24.28}, "shifts": [{"from": "the substrate's own line", "eV": {"r²SCAN": 1.0, "HSE06": 1.1, "PBEsol": 0.99}, "initial-state_part_in_r²SCAN_eV": 0.77, "final-state_part_in_r²SCAN_eV": 0.23}], "in_r²SCAN": {"bader_charge_without_and_with_the_hole_e": [2.71, 2.86], "correction_for_the_hole's_images_already_included_eV": 2.38}}], "agreement_of_the_functionals": {"shifts_whose_sign_they_agree_on": 6, "shifts_whose_sign_they_disagree_on": 0, "their_mean_span": "0.07 eV, or 13% of the shifts' mean size"}, "clean_face's_top_atoms'_binding_energies_in_r²SCAN_eV": ["F bonded to Hf, 0.0 Å deep: 690.96", "Hf bonded to 5 F and 3 O, 1.8 Å deep: 24.59", "F bonded to 2 Hf, 0.9 Å deep: 692.22", "F bonded to 3 Hf, 1.4 Å deep: 693.89", "Hf bonded to 5 F and 4 O, 2.1 Å deep: 25.17", "Hf bonded to 3 O and 4 F, 2.2 Å deep: 24.73", "Hf bonded to 3 F and 4 O, 2.7 Å deep: 24.60"], "structure": {"about": "In Å, with z along the outward normal. The atoms with lines are numbered, and the rest of the species and the slab's nearest atoms follow.", "cell_ang": [[11.87, 0.0, 0.0], [-4.945, 11.033, 0.0], [0.0, 0.0, 24.0]], "atoms": ["F1 0.00 0.00 0.00", "C2 -1.86 -0.61 1.39", "F3 -2.26 0.63 1.75", "F4 -2.49 -2.83 1.05", "C5 -2.76 -1.59 1.41", "Hf6 0.53 -0.42 -2.62", "F -3.99 -1.45 1.82", "C -0.48 -0.77 1.05", "C 0.41 -1.55 1.66", "F 1.66 -1.67 1.32", "F 0.10 -2.30 2.69", "O 0.07 1.45 -2.33", "O 0.50 -0.85 -4.57", "F 1.98 -0.90 -1.29", "F -0.66 -1.92 -1.87", "F 2.50 0.04 -3.33", "O -1.56 -0.10 -3.37", "F 1.58 -2.52 -2.93", "F -2.29 0.75 -1.04", "F -1.89 -4.00 -1.34", "F 0.56 -3.58 -0.41", "F -5.00 0.12 -0.42", "F -3.59 -1.60 -1.54", "F 3.49 -2.99 -1.01", "Hf -2.44 -1.96 -3.15", "Hf 3.61 -1.81 -2.49", "Hf -1.19 0.09 -5.51", "Hf -2.02 1.88 -2.53", "F -4.43 -4.51 -1.22", "F 2.65 2.07 -1.55", "O 2.08 2.55 -3.89"]}, "run_times": ["the ground state of a slab in VASP, in PBEsol and then r²SCAN and then HSE06, with its answer to a field (142 atoms): 4,626 s on 16 vCPUs (Intel Xeon).", "a core hole of a slab in VASP, in PBEsol and then r²SCAN and then HSE06, 6 runs (142 atoms): 2,607 to 4,263 s each on 16 vCPUs (AMD EPYC, Intel Xeon)."]}